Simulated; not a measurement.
{"formula": "AlAs", "space_group": "F-43m", "property": "the elastic constants, and the bulk, shear and Young's moduli, in a hybrid", "method": {"name": "small strains in a hybrid, starting from the crystal as relaxed in B3LYP", "program": "dft", "run_in": "B3LYP", "as_run": ["The DFT code strained the relaxed crystal in B3LYP. Its stresses are corrected for a coarse k-mesh by runs of r²SCAN."], "in_general": "The crystal is strained slightly along each independent direction, in the hybrid that relaxed it and its own magnetic order. Each cell's atoms are relaxed on a coarse k-mesh, and r²SCAN's change of stress on a fine one corrects for that, except in a magnetic or correlated insulator, or where a strain nearly closes r²SCAN's gap. The moduli are Hill's means at 0 K. The DFT code relaxes the crystal and each strained cell's atoms, and gives the stresses. Our own scripts combine them and fit the constants."}, "notes": ["The DFT code strained the relaxed crystal in B3LYP. Its stresses are corrected for a coarse k-mesh by runs of r²SCAN."], "values": {"bulk_modulus_in_GPa": 69, "shear_modulus_in_GPa": 46, "Young's_modulus_in_GPa": 113}, "structure": {"cell": {"a": 5.736}, "sites": [["Al", "4a", 0, 0, 0], ["As", "4c", 0.25, 0.25, 0.25]], "relaxed_in": "B3LYP", "starting_structure": "a measured one from the Crystallography Open Database"}, "notes_on_the_results": {"notes": ["Elastic constants in GPa (atoms relaxed under strains of about 1%): C₁₁ = 112, C₁₂ = 47.3, C₄₄ = 58.3.", "A polycrystal, by Hill's mean: bulk modulus 68.9 GPa, shear modulus 46.1 GPa, Young's modulus 113 GPa, Poisson's ratio 0.23.", "Held at the hybrid's lattice and not its own, and with its atoms relaxed, r²SCAN gives a bulk modulus of 66.6 GPa and a shear modulus of 44.3 GPa."]}, "run_times": {"this_calculation": ["r²SCAN relaxation in a fixed cell for the elastic constants, 3 runs (2 atoms, 7×7×7 k-mesh): from 4 s (1 step) to 13 s (3 steps) on 4 vCPUs (Intel Xeon), summing to 29 s.", "B3LYP relaxation in a fixed cell for the elastic constants, 2 runs (2 atoms, 5×5×5 k-mesh, 2 steps): 7 s each on 16 vCPUs (AMD EPYC).", "r²SCAN single point for the elastic constants, 4 runs (2 atoms): from 2 s (5×5×5 k-mesh) to 4 s (7×7×7 k-mesh) on 4 vCPUs, summing to 12 s.", "Together these used 6.5 vCPU-minutes."]}}